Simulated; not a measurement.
{"formula": "AgInSeS", "space_group": "Cc", "property": "dielectric response", "method": {"name": "r²SCAN perturbation theory for the field, and r²SCAN+rVV10 finite displacements for the vibrations, at 0 K", "program": "dft"}, "notes": ["In our tests on crystals that have gaps under 1.5 eV and no Pb or Bi, the electronic permittivity was up to 40% off.", "The indices and the reflectance, at normal incidence, hold well below the gap and above the vibrations, and the polarisability is by Clausius and Mossotti's relation. A single permittivity is a mean over directions, and the single index and the reflectance follow from the mean electronic permittivity. The principal indices are listed lowest first, and the birefringence is their spread.", "Tensors have x along a and y in the plane of a and b, and a Born tensor is that of the atom at its site's listed position, with a row for each direction of the field.", "The listed frequencies are harmonic, at Γ and transverse, with each degenerate set given once. Stability away from Γ wasn't calculated.", "The static permittivity is for a cell that keeps its shape, so it leaves out any part from a piezoelectric strain.", "The remaining notes are on the crystal's structure and ground state.", "r²SCAN+rVV10 puts Cu's and Ag's filled d levels too high, so such a compound's gap is typically 0.6 to 1.1 eV too narrow, and can close."], "caution": "Some of these results are doubtful; see the notes after them.", "values": {"static_permittivity": 10.5, "electronic_permittivity": 7.41, "ionic_permittivity": 3.08, "refractive_index": 2.72, "principal_refractive_indices": [2.699, 2.708, 2.757], "birefringence": 0.058, "reflectance_below_the_gap": 0.214, "electronic_polarisability_Å3_per_formula_unit": 16.8, "static_permittivity_tensor": [[10.2, 0, 0.2], [0, 10.3, 0], [0.2, 0, 11.0]], "electronic_permittivity_tensor": [[7.45, 0, 0.16], [0, 7.33, 0], [0.16, 0, 7.44]], "born_charges_e": [{"site": "Ag", "mean": 1.17, "tensor": [[1.23, 0.06, 0.01], [-0.09, 1.19, -0.02], [-0.02, 0, 1.09]]}, {"site": "In", "mean": 2.88, "tensor": [[2.8, -0.28, 0.03], [0.29, 2.81, 0.06], [0.02, -0.11, 3.03]]}, {"site": "Se", "mean": -1.87, "tensor": [[-1.89, 0.22, -0.55], [0.18, -1.85, 0.48], [-0.47, 0.38, -1.87]]}, {"site": "S", "mean": -2.17, "tensor": [[-2.14, -0.19, 0.51], [-0.25, -2.14, 0.57], [0.47, 0.6, -2.24]]}], "infrared_active_frequencies_cm-1": [22, 29, 48, 53, 66, 67, 109, 113, 139, 142, 154, 188, 203, 205, 208, 229, 233, 274, 289, 311, 319], "permittivity_that_each_adds": [0.04, 0.09, 0.04, 0.06, 0.02, 0.0, 0.09, 0.09, 0.0, 0.44, 0.08, 0.19, 0.34, 0.65, 0.04, 0.08, 0.01, 0.24, 0.16, 0.33, 0.08], "other_optical_frequencies_cm-1": [], "highest_polar_longitudinal_frequency_cm-1": 336}, "structure": {"cell": {"a": 8.453, "b": 8.481, "c": 7.111, "beta": 126.01}, "sites": [["Ag", "4a", 0, 0.1519, 0], ["In", "4a", 0.0113, 0.3753, 0.504], ["Se", "4a", 0.1328, 0.1187, 0.746], ["S", "4a", 0.1329, 0.3884, 0.2602]], "relaxed_in": "r²SCAN+rVV10", "starting_structure": "a calculated one from the Open Quantum Materials Database"}, "ground_state": {"method": "r²SCAN+rVV10", "program": "dft", "energy_above_hull_meV_per_atom": 5, "magnetic_order": "none"}, "notes_on_the_results": {"notes": ["The least direct gap is only 0.61 eV in r²SCAN, whose gaps are usually too narrow, so the electronic permittivity and the figures that follow from it may be too large. In our tests r²SCAN's ε∞ was 7% above measurement in GaAs, but 29% in Cu₂O, whose band edge has d states.", "Of the 3.08 that the ions add to the mean permittivity, 0.65 comes from the vibration at 205 cm⁻¹ (kinetic energy 45% Se, 27% In and 22% S), 0.44 from that at 142 cm⁻¹ (71% Se and 24% Ag) and 0.34 from that at 203 cm⁻¹ (69% Se and 30% In). The polar vibrations' mean frequency, weighted by what each adds and taken over inverse squares, is 115 cm⁻¹. That leaves out those under 29 cm⁻¹, which together add only 0.04.", "The lowest optical vibration's kinetic energy is 70% Ag and 15% Se, and the highest one's 92% S."], "on_the_method": {"known_error": "In our tests against measurements, in r²SCAN, electronic permittivities over 5, in transition metals' compounds, were typically 16% too high (12 crystals), and static ones under 20 in those compounds were 13% off (10, mostly measured at room temperature)."}}, "run_times": {"this_property": ["r²SCAN+rVV10 finite-difference Γ-point phonons with their ground state (8 atoms, 200 k-points): 3.2 min on 16 vCPUs (AMD EPYC).", "r²SCAN DFPT permittivity and Born charges with their ground state (8 atoms, 200 k-points, further k-points of its own for the field's response): 95 s on 16 vCPUs (AMD EPYC).", "Together these used 76 vCPU-minutes."]}}